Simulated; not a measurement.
{"formula": "LaCrO4(OH)", "space_group": "P2_1/c", "property": "effective masses", "method": {"name": "r²SCAN without spin–orbit coupling or phonons, as the bare bands' conductivity masses, averaged over each edge's carriers at 300 K", "program": "The DFT code and BoltzTraP2 26.3.1"}, "notes": ["A carrier's mass is the harmonic mean over directions.", "The distance to the next band is the least at one k-point, among the states within 0.1 eV of the edge.", "Values are capped at 50 mₑ. A heavier mass is only rough, and the interpolation's noise can make it far too light.", "Coordinates of k are in the reciprocal axes of the conventional cell.", "The remaining notes are on the crystal's structure and ground state.", "In a chromate or an alkali metal's vanadate, the gap in r²SCAN can be too wide, as four were by 15 to 23% in our tests."], "caution": "Some of these results are doubtful; see the notes after them.", "values": {"electron_mass_mₑ": 3.7, "electron_masses_by_direction_mₑ": {"at 2° from a": 2.4, "along b": 3.5, "at 2° from the normal to the ab plane": 11}, "electron_density_of_states_mass_mₑ": 3.7, "effective_density_of_conduction_states_at_300_K_per_cm3": 1.8e+20, "conduction_bottom_at": "Γ", "distance_to_the_next_conduction_band_eV": 0.0, "hole_mass_mₑ": 3.4, "hole_masses_by_direction_mₑ": {"at 2° from [10−1]": 1.5, "at 23° from [101]": 4.7, "along b": "over 50"}, "hole_density_of_states_mass_mₑ": 6.4, "effective_density_of_valence_states_at_300_K_per_cm3": 4.1e+20, "valence_top_at": "zone-boundary point k = (0.5, 0, −0.5)", "distance_to_the_next_valence_band_eV": 0.0}, "structure": {"cell": {"a": 4.729, "b": 13.181, "c": 7.228, "beta": 111.58}, "sites": [["La", "4e", 0.1664, 0.058, 0.2999], ["Cr", "4e", 0.4092, 0.1478, 0.8823], ["O", "4e", 0.1834, 0.0692, 0.9482], ["O", "4e", 0.2302, 0.5812, 0.0515], ["O", "4e", 0.2505, 0.2417, 0.3198], ["O", "4e", 0.2752, 0.6615, 0.4319], ["O", "4e", 0.472, 0.0962, 0.6943], ["H", "4e", 0.2176, 0.6486, -0.0043]], "relaxed_in": "r²SCAN", "starting_structure": "a measured one from the Crystallography Open Database"}, "ground_state": {"method": "r²SCAN", "program": "dft", "energy_above_hull_meV_per_atom": 0, "magnetic_order": "none"}, "notes_on_the_results": {"notes": ["Holes, whose edge lies at the zone-boundary point k = (0.5, 0, −0.5): 1.54 mₑ at 2° from [10−1], 4.70 at 23° from [101] and 90 along b, with a harmonic mean of 3.43. Their density-of-states mass, with all bands and valleys, is 6.42 mₑ. Two bands meet at the edge."], "on_the_method": {"known_error": "We have no test on bands as narrow as its electrons' and holes', whose masses depend strongly on the functional, and whose real carriers often hop as small polarons."}}, "run_times": {"this_property": ["r²SCAN single point with band energies, 5 runs (32 atoms, 24 k-points): from 19 s (bands at 54 k-points) to 50 s (bands at 289 k-points) on 16 vCPUs (AMD EPYC), summing to 2.9 min.", "r²SCAN single point with band energies (32 atoms, 24 k-points, bands at 1 k-point): 15 s on 4 vCPUs (AMD EPYC).", "BoltzTraP2, band interpolation and Boltzmann transport (32 atoms, 16 bands, 429 irreducible k-points): 7 s on 4 vCPUs (AMD EPYC).", "Together these used 48 vCPU-minutes."]}}